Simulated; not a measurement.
{"formula": "OsC6N4H8Cl4", "space_group": "P-1", "property": "refractive index and optical absorption", "method": {"name": "r²SCAN+rVV10 by independent particles, moved to HSE06's gap, without excitons, local fields, phonons or spin–orbit coupling", "program": "dft", "known_error": "We have no test on magnets, and in our tests on 54 other crystals with direct gaps over 1.2 eV, it missed the refractive index measured below the gap by 3% on average."}, "notes": ["Spin–orbit coupling, which is left out, may change the gap and this spectrum.", "The onsets share the error of HSE06's gap. In our one test on a magnet of a 4d or 5d metal HSE06's gap was about 2 eV wider than the measured one, and in 44 magnetic insulators of 3d metals it missed by 0.7 eV on average.", "The remaining notes are on the crystal's structure and ground state.", "Without a U, the gap in r²SCAN+rVV10 of a compound with moments on an open d shell can be several times too narrow.", "With spin–orbit coupling a gap in r²SCAN+rVV10 is usually too narrow, so it needn't be nearer the real one than the gap without.", "The magnetic orders were compared without spin–orbit coupling, which is strong on Os, and can change which is lowest.", "r²SCAN+rVV10 can choose the wrong magnetic order, or give one to a crystal that really has none."], "caution": "Some of these results are doubtful; see the notes after them.", "values": {"refractive_index_at_long_wavelengths": 1.96, "electronic_permittivity": 3.83, "refractive_index_at_589_nm": 2.1, "refractive_index_at_589_nm_by_polarisation": {"at 22° from b": 1.95, "at 32° from a": 2.09, "at 59° from a": 2.26}, "birefringence_at_long_wavelengths": 0.193, "birefringence_at_589_nm": 0.308, "abbe_number": null, "onset_of_direct_absorption_at_1_per_μm_eV": 1.85, "onset_above_band_gap_eV": 0.08, "onset_of_direct_absorption_at_10_per_μm_eV": 2.44, "direct_absorption_at_589_nm_per_μm": 0, "efficiency_of_an_ideal_solar_cell_0.5_μm_thick_by_direct_absorption_percent": 14.1}, "structure": {"cell": {"a": 6.47, "b": 7.015, "c": 7.412, "alpha": 114.78, "beta": 110.42, "gamma": 93.65}, "sites": [["Os", "1a", 0, 0, 0], ["C", "2i", 0.2844, 0.2962, 0.4914], ["C", "2i", 0.3707, 0.7518, 0.4605], ["C", "2i", 0.4957, 0.6421, 0.3501], ["N", "2i", 0.274, 0.1566, 0.2949], ["N", "2i", 0.4871, 0.1312, 0.3288], ["H", "2i", 0.1336, 0.3441, 0.5053], ["H", "2i", 0.194, 0.7563, 0.4028], ["H", "2i", 0.433, 0.5315, 0.1785], ["H", "2i", 0.4799, 0.9772, 0.7944], ["Cl", "2i", 0.1563, 0.7011, 0.9012], ["Cl", "2i", 0.1812, 0.1439, 0.8468]], "relaxed_in": "r²SCAN+rVV10", "starting_structure": "a measured one from the Crystallography Open Database"}, "ground_state": {"method": "r²SCAN+rVV10", "program": "dft", "energy_above_hull_meV_per_atom": 229, "magnetic_order": "antiferromagnetic"}, "notes_on_the_results": {"notes": ["Every transition is moved up by 1.08 eV, which makes the least direct gap 1.83 eV, as in HSE06. The band gap in HSE06 is 1.77 eV, and without phonons nothing is absorbed between the two.", "The transition across r²SCAN+rVV10's least direct gap is forbidden or nearly so: its Kane energy 2|p|²/m is under 0.01 eV. No transition at that point up to 3.0 eV higher has a mean Kane energy of 1 eV.", "Some polarisation reaches 1 per μm at 1.83 eV, but from 1.96 to 2.25 eV none does, and only at 2.43 eV do they all. The first polarisation lies at 52° from c and the last at 32° from b, 57° apart. In between, the strongest absorption falls back to 0.00 per μm, at 2.14 eV.", "Up to 9 eV, the mean ε₂, smoothed by 0.1 eV, has 7 peaks, of which the lowest in energy and the most prominent are 1.2 at 2.5 eV, 2.5 at 4.1 eV, 3.9 at 7.8 eV and 3.4 at 8.6 eV.", "The mean index doesn't rise from 656 nm to 486, where it is 2.06 and 1.86, so it has no Abbe number.", "Sunlight (AM1.5G) offers 20.6 mA/cm² above the band gap of 1.77 eV, of which a film 500 nm thick on a mirror, with no reflection at its front, absorbs 10.6 by direct transitions. With only the radiative loss of a perfect absorber with that gap, a film's efficiency would be 14.1%. That is as uncertain as the absorption near the edge.", "The shift exceeds the gap that it corrects, so the strength of the absorption near the edge is uncertain. Where that absorption is strong, the index is uncertain too, even at long wavelengths. In a magnet one shift for all transitions is crude, and those within an ion's own shell, which colour many such crystals, are missing. If p, d or f levels of Os form a band edge, spin–orbit coupling mixes them, which can brighten a weak or forbidden transition, though not one that parity forbids, and can shrink the spread between polarisations.", "A weaker band lies below the main absorption, and the onset at 1 per μm may be either's."]}, "run_times": {"this_property": ["HSE06 single point with band energies (46 atoms, 18 k-points, bands at 7 k-points, spin-polarised): 76 s on 32 vCPUs (Intel Xeon).", "r²SCAN+rVV10 single point with independent-particle optics (46 atoms, 90 k-points, 231 bands, k·p interpolation between the k-points, spin-polarised): 4.0 min on 16 vCPUs (Intel Xeon).", "r²SCAN+rVV10 single point with independent-particle optics (46 atoms, 90 k-points, 1 k-point for the optics, 67 empty bands, spin-polarised): 2.1 min on 16 vCPUs (AMD EPYC).", "Together these used 2.3 vCPU-hours."]}}